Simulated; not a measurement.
{"formula": "K6MoP4", "space_group": "P6_3mc", "property": "band gap", "method": {"name": "HSE06, without phonons or spin–orbit coupling, but for the values that name the coupling", "program": "dft", "known_error": "In our tests on 150 semiconductors to which it gave 1 to 4 eV, HSE06 missed the measured gap by 0.3 eV on average, and was up to about 1 eV too narrow in ionic ones."}, "structure": {"cell": {"a": 9.984, "c": 7.897}, "sites": [["K", "6c", 0.1458, 0.8542, 0], ["K", "6c", 0.4683, 0.5317, 0.3151], ["Mo", "2b", "1/3", "2/3", 0.7065], ["P", "2b", "1/3", "2/3", 0.9976], ["P", "6c", 0.2058, 0.7942, 0.6137]], "relaxed_in": "r²SCAN+rVV10", "starting_structure": "a calculated one from the Alexandria database"}, "values": {"band_gap_eV": 1.5, "gap_type": "indirect", "valence_top_at": "Γ", "conduction_bottom_at": "K", "least_direct_gap_eV": 1.58, "least_direct_gap_at": "K", "band_gap_with_spin_orbit_eV": 1.49}, "ground_state": {"method": "r²SCAN+rVV10", "program": "dft", "energy_above_hull_meV_per_atom": 0, "band_gap_eV": 1.04, "magnetic_order": "none"}, "notes_on_the_results": {"notes": ["The gap with spin–orbit coupling is HSE06's, less the 0.01 eV that the coupling takes from the gap in r²SCAN on this structure."]}, "run_times": {"this_property": ["HSE06 single point with band energies (22 atoms, 36 k-points, bands at 2 k-points): 54 s on 32 vCPUs (Intel Xeon).", "r²SCAN single point, 2 runs (22 atoms): 30 s (3×3×3 k-mesh) and 47 s (80 k-points) on 4 vCPUs (Intel Xeon).", "r²SCAN single point with band energies, 2 runs (22 atoms, 3×3×3 k-mesh): 7 s (bands at 18 k-points) and 9 s (bands at 41 k-points) on 16 vCPUs (AMD EPYC).", "r²SCAN+SOC single point with band energies (22 atoms, 3×3×3 k-mesh, with a search for the band edges over many further k-points): 54 s on 16 vCPUs (AMD EPYC).", "Together these used 53 vCPU-minutes.", "Of these, the runs added for a study of the band edges with spin–orbit coupling (methods run: r²SCAN, r²SCAN+SOC) used 24 vCPU-minutes.", "A calculation may also rest on runs that weren't added for it."]}}